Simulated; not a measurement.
{"formula": "HfTaV2Ge2", "space_group": "P4mm", "property": "relaxed structure and formation energy", "method": {"name": "r²SCAN", "program": "dft", "known_error": "On magnetic metals in our tests, it missed measured formation enthalpies by 0.08 eV per atom and volumes by 2% on average. Its competing phases and elements may have used any of our builds. Put on one zero, their energies agreed within 0.13 meV per atom in nine of ten, but about one magnetic run in fifty ended in another state."}, "notes": ["A learned potential took the relaxation's first steps, and DFT finished it. No distortion of lower symmetry was looked for, except any that an order of spins or orbitals brings, so the crystal may be unstable against one.", "The values with spin–orbit coupling rest on a further run, with no atom moved and the spins started along c. All the others leave it out.", "The hull is built from a list of measured and predicted phases of these elements, in the same method. Most of those were relaxed by a learned potential and then loosely by DFT, which in a few left the potential's cell as it was.", "In our tests the cohesive energies of 22 transition metals missed by 0.4 eV per atom on average, and a compound carries its elements' errors in proportion.", "The states at the Fermi level are averaged over about 0.1 eV.", "A label such as Ge1 counts that element's sites, in the structure's order.", "Our list of phases has no other structure of this formula, so none was compared."], "caution": "Some of these results are doubtful; see the notes after them.", "values": {"formation_energy_eV_per_atom": -0.568, "energy_above_hull_meV_per_atom": 16, "cohesive_energy_eV_per_atom": 5.81, "band_gap_eV": 0.0, "states_at_fermi_level_per_eV_per_atom": 0.4, "unenhanced_sommerfeld_coefficient_mJ_per_K2_per_mol_of_atoms": 0.94, "density_g_per_cm3": 10.64, "volume_Å3_per_atom": 15.78, "magnetic_order": "antiferromagnetic", "kind_of_order_is_decided_in_this_method": false, "net_moment_μB_per_formula_unit": 0.0, "formation_energy_with_spin_orbit_eV_per_atom": -0.572, "band_gap_with_spin_orbit_eV": 0.0, "states_at_fermi_level_with_spin_orbit_per_eV_per_atom": 0.36, "dimensions_of_bonding": 3, "is_polar": true, "nearest_neighbours_Å": {"V–Ge": 2.57, "V–V": 2.57, "Ta–Ge": 2.68, "Hf–Ge": 2.69}, "neighbours": {"Hf": "5 Ge (4 at 2.69 and 1 at 2.72 Å), 4 V at 3.21 Å, 4 Ta at 3.22 Å and 4 Hf at 3.63 Å", "Ta": "5 Ge (4 at 2.68 and 1 at 2.76 Å), 4 V at 3.16 Å, 4 Hf at 3.22 Å and 4 Ta at 3.63 Å", "V": "4 V at 2.57 Å, 4 Ge (2 at 2.57 and 2 at 2.58 Å), 2 Ta at 3.16 Å and 2 Hf at 3.21 Å", "Ge1": "4 V at 2.57 Å, 4 Ta at 2.68 Å and 1 Hf at 2.72 Å", "Ge2": "4 V at 2.58 Å, 4 Hf at 2.69 Å and 1 Ta at 2.76 Å"}, "shortest_distances_of_other_pairs_Å": {"Ge–Ge": 3.63}, "lowest_mixture_of_other_formulas": [{"formula": "TaVGe", "space_group": "Pnma", "share_of_atoms": 0.5, "formation_energy_eV_per_atom": -0.473, "structure_is_by_analogy": true}, {"formula": "HfVGe", "space_group": "P4/nmm", "share_of_atoms": 0.5, "formation_energy_eV_per_atom": -0.695, "structure_is_from": "the Materials Project"}], "energy_above_that_mixture_meV_per_atom": 16}, "structure": {"cell": {"a": 3.631, "c": 7.181}, "sites": [["Hf", "1a", 0, 0, 0], ["Ta", "1b", 0.5, 0.5, 0.2712], ["V", "2c", 0.5, 0, 0.632], ["Ge", "1a", 0, 0, 0.3787], ["Ge", "1b", 0.5, 0.5, 0.887]], "relaxed_in": "r²SCAN", "before_relaxation": {"source": "a calculated one from the Open Quantum Materials Database", "space_group": "P4mm", "cell": {"a": 3.642, "c": 7.199}, "sites": [["Hf", "1a", 0, 0, 0], ["Ta", "1b", 0.5, 0.5, 0.2717], ["V", "2c", 0.5, 0, 0.6324], ["Ge", "1a", 0, 0, 0.3796], ["Ge", "1b", 0.5, 0.5, 0.8863]]}}, "notes_on_the_results": {"notes": ["The formation energy is relative to hcp Hf, bcc Ta, bcc V and diamond Ge.", "The relaxed crystal is itself among the listed phases, one from OQMD.", "The magnetic order is undecided, since the lowest states are too close to rank with confidence. Only some starts reach its moments, and DFT often gives such a metal moments that the real one lacks, so this one's may not be real."]}, "run_times": {"relaxation_and_ground_state": ["The learned potential PET-OMat, first guess at the structure, which DFT may not use (6 atoms): 7 s on 4 vCPUs (AMD EPYC).", "r²SCAN single point, 15 runs: from 8 s (6 atoms, 392 k-points, light settings) to 77 s (6 atoms, 968 k-points, spin-polarised) on 4 vCPUs (AMD EPYC), summing to 7.3 min.", "r²SCAN single point (12 atoms, 192 k-points, spin-polarised, light settings): 22 s on 16 vCPUs (AMD EPYC).", "r²SCAN relaxation, 2 runs (6 atoms, 384 k-points): 21 s (5 steps) and 29 s (7 steps) on 4 vCPUs (AMD EPYC).", "r²SCAN relaxation, 2 runs (6 atoms): 10 s (968 k-points, 4 steps) and 19 s (384 k-points, spin-polarised, 5 steps) on 16 vCPUs (AMD EPYC).", "r²SCAN single point with band energies (6 atoms, 968 k-points, bands at 414 k-points, spin-polarised): 38 s on 16 vCPUs (AMD EPYC).", "r²SCAN single point with density of states (6 atoms, 216 k-points, 1,728-point k-mesh for the density of states, spin-polarised): 18 s on 16 vCPUs (AMD EPYC).", "r²SCAN+SOC single point with density of states (6 atoms, 216 k-points, 1,728-point k-mesh for the density of states): 26 s on 16 vCPUs (AMD EPYC).", "Together these used 68 vCPU-minutes."]}}